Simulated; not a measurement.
{"formula": "BaSn2S5", "space_group": "Pccn", "property": "surface energy and band edges", "of": {"face": "(0 1 0)", "terminations": ["BaS, with S at 1.22 Å beneath it as cut", "S, with Sn at 0.81 Å beneath it as cut"]}, "method": {"name": "r²SCAN+rVV10 on a slab, with HSE06 for the band edges that are marked so", "program": "dft", "known_error": "In our tests on ten faces, ionisation energies were on average 0.4 eV off in HSE06 and 0.8 in r²SCAN, and up to 1.1 and 1.7 too low (MgO), and seven faces' affinities 0.3 and 0.4 eV off on average, and up to 0.9 and 1.2; the surface energy is untested."}, "notes": ["The cut breaks 10.6 Ba–S (3.20 to 3.54 Å) and 2.6 Sn–S (2.50 Å) bonds per nm², for the two new faces together.", "The slab's two sides differ, so its energy and stress are their means, and any pair of numbers is in the order of the terminations.", "The slab is bare and stoichiometric. A learned potential (PET-OMat) chose its cut and starting positions, from which r²SCAN+rVV10 relaxed it, with its middle held. A reconstruction may have been missed.", "The values leave out spin–orbit coupling.", "The remaining notes are on the crystal's structure and ground state.", "The gap in r²SCAN+rVV10 is typically 20 to 30% too narrow, by our tests."], "caution": "Some of these results are doubtful; see the notes after them.", "structure": {"cell": {"a": 6.673, "b": 10.693, "c": 11.352}, "sites": [["Ba", "4c", 0.25, 0.25, 0.1979], ["Sn", "8e", 0.2463, 0.5597, 0.4716], ["S", "4d", 0.25, 0.75, 0.3438], ["S", "8e", 0.0499, 0.5287, 0.6505], ["S", "8e", 0.0708, 0.1357, 0.4364]], "relaxed_in": "r²SCAN+rVV10", "starting_structure": "a measured one from the Crystallography Open Database", "slab": {"atoms": 64, "thickness_A": 21.4, "surface_cell": {"a": 6.67, "b": 11.35, "gamma": 90.0}}}, "values": {"mean_surface_energy_J_per_m2": 0.56, "ionisation_energy_eV": [4.87, 6.41], "electron_affinity_eV": [2.91, 4.45], "ionisation_energy_hse06_eV": [5.23, 6.73], "electron_affinity_hse06_eV": [2.73, 4.23], "mean_tensile_surface_stress_averaged_over_directions_N_per_m": 0.5, "outer_atoms_move_out_from_slab_middle_A": [{"Ba": -0.41, "S": 0.07}, {"S": 0.06}]}, "ground_state": {"method": "r²SCAN+rVV10", "program": "dft", "energy_above_hull_meV_per_atom": 6, "magnetic_order": "none"}, "notes_on_the_results": {"notes": ["The surface stress isn't converged with thickness: a thinner slab gives 0.7 N/m.", "Another cut of this face gives 0.62 J/m².", "Another cut of this face, which the learned potential puts about as low or lower, wasn't calculated to the end or failed a check."]}, "run_times": {"this_property": ["The learned potential PET-OMat, first guess at the structure, which DFT may not use (32 atoms): 11 s on 4 vCPUs (Intel Xeon).", "The learned potential PET-OMat, screening and relaxations of candidate slabs, 3 runs (at most 128 atoms): from 94 s (1 face) to 10 min (13 faces) on 16 vCPUs (AMD EPYC), summing to 14 min.", "r²SCAN+rVV10 relaxation in a fixed cell, 8 runs (6 k-points, cell with vacuum): from 23 s (32 atoms, 6 steps) to 2.0 min (96 atoms, 8 steps) on 16 vCPUs (AMD EPYC), summing to 6.7 min.", "r²SCAN+rVV10 single point, 6 runs (32 atoms): from 26 s (18 k-points) to 44 s (6 k-points, cell with vacuum) on 4 vCPUs, summing to 3.4 min.", "r²SCAN+rVV10 single point, 13 runs: from 10 s (32 atoms, 24 k-points) to 3.4 min (64 atoms, 45 k-points, cell with vacuum) on 16 vCPUs (AMD EPYC), summing to 9.0 min.", "r²SCAN+rVV10 single point with band energies, 5 runs: from 9 s (32 atoms, 18 k-points, bands at 1 k-point) to 2.7 min (96 atoms, 6 k-points, bands at 14 k-points, cell with vacuum) on 16 vCPUs (AMD EPYC), summing to 6.8 min.", "r²SCAN+rVV10 single point with band energies (32 atoms, 12 k-points, bands at 1 k-point): 23 s on 4 vCPUs (Intel Xeon).", "HSE06 single point with band energies (32 atoms, 12 k-points, bands at 3 k-points): 34 s on 32 vCPUs (AMD EPYC).", "HSE06 single point, 4 runs (cell with vacuum): from 46 s (32 atoms, 4 k-points) to 79 s (64 atoms, 2 k-points) on 16 vCPUs (AMD EPYC), summing to 4.0 min.", "Together these used 11 vCPU-hours.", "These runs were for 5 cuts of its faces together."]}}